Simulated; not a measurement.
{"formula": "MgMoO4·H2O", "space_group": "P-1", "property": "Seebeck coefficient against doping and temperature", "of": {"carriers": "holes"}, "method": {"name": "Boltzmann equation at a constant relaxation time, on r²SCAN's bands with spin–orbit coupling", "program": "The DFT code and BoltzTraP2 26.3.1", "known_error": "In our only tests with gaps over 1 eV in r²SCAN, on three oxides and TiCoSb, whose gaps reach 2.2 eV, it fell short of all 14 measured coefficients, typically by a third."}, "notes": ["BoltzTraP2 interpolated the bands from 106 k-points that symmetry leaves distinct, and misses further points near the edges by about 2 meV.", "Each mass is that of one parabolic band with as many holes and the same conductivity or Seebeck coefficient.", "The values without an axis are for grains of all orientations side by side. In so low a symmetry the axes are the conductivity's principal ones, which are found anew at each doping and temperature.", "While one sign of carrier conducts, the coefficient depends on how the relaxation time changes with energy, and not on its length. The second set of values has scattering in proportion to the density of states, which in doped crystals missed measurements by more, nearly always falling short, and sometimes had the wrong sign.", "Doping only moves the Fermi level in the static crystal's bands, which is crude at 10²¹ per cm³. Phonon drag and polarons are left out, and whether the crystal can be so doped or so heated isn't calculated.", "The remaining notes are on the crystal's structure and ground state.", "In a wide-gap oxide of Ti, V, Nb, Ta, Mo or W, the gap in r²SCAN is typically 0 to 15% below the measured edge of absorption, by our tests."], "caution": "Some of these results are doubtful; see the notes after them.", "values": {"net_doping_per_cm3": [1e+18, 1e+19, 1e+20, 1e+21], "seebeck_coefficient_microvolt_per_K": {"300 K": [791, 593, 395, 199], "600 K": [850, 651, 453, 255], "900 K": [876, 678, 480, 281]}, "seebeck_coefficient_with_scattering_by_density_of_states_microvolt_per_K": {"300 K": [756, 558, 361, 173], "600 K": [860, 661, 463, 270], "900 K": [894, 696, 498, 300]}, "seebeck_coefficient_by_axis_microvolt_per_K": {"best conducting": {"300 K": [787, 589, 391, 195], "600 K": [852, 654, 455, 259], "900 K": [881, 683, 484, 286]}, "second": {"300 K": [772, 573, 375, 178], "600 K": [828, 630, 432, 247], "900 K": [881, 683, 484, 284]}, "third": {"300 K": [843, 645, 446, 247], "600 K": [867, 669, 469, 252], "900 K": [857, 658, 460, 260]}}, "conductivity_over_relaxation_time_1e18_per_ohm_m_s": {"300 K": [0.0026, 0.026, 0.26, 2.4], "600 K": [0.0018, 0.018, 0.18, 1.7], "900 K": [0.0014, 0.014, 0.14, 1.4]}, "conductivity_over_relaxation_time_by_axis_1e18_per_ohm_m_s": {"best conducting": {"300 K": [0.0046, 0.046, 0.45, 4.2], "600 K": [0.003, 0.03, 0.3, 2.9], "900 K": [0.0025, 0.025, 0.25, 2.4]}, "second": {"300 K": [0.0021, 0.021, 0.21, 1.8], "600 K": [0.0012, 0.012, 0.12, 1.1], "900 K": [0.00094, 0.0094, 0.093, 0.91]}, "third": {"300 K": [0.0011, 0.011, 0.12, 1.2], "600 K": [0.0011, 0.011, 0.11, 1.0], "900 K": [0.00082, 0.0082, 0.082, 0.77]}}, "fermi_level_below_the_valence_band_top_eV": {"300 K": [-0.19, -0.13, -0.07, 0.0], "600 K": [-0.42, -0.3, -0.18, -0.06], "900 K": [-0.67, -0.49, -0.31, -0.13]}, "conductivity_mass_in_electron_masses": {"300 K": [11, 11, 11, 12], "600 K": [16, 16, 16, 17], "900 K": [20, 20, 20, 21]}, "seebeck_mass_in_electron_masses": {"300 K": [10, 10, 10, 9.5], "600 K": [7.9, 7.9, 7.9, 7.6], "900 K": [6.5, 6.5, 6.4, 6.3]}, "highest_power_factor_over_relaxation_time_1e10_W_per_m_K2_s": {"300 K": 9.5, "600 K": 11, "900 K": 11}, "doping_at_that_power_factor_per_cm3": {"300 K": 1e+21, "600 K": 1e+21, "900 K": 1e+21}, "seebeck_coefficient_at_that_power_factor_microvolt_per_K": {"300 K": 199, "600 K": 255, "900 K": 281}, "gap_of_these_bands_eV": 4.58}, "structure": {"cell": {"a": 5.656, "b": 5.832, "c": 6.889, "alpha": 100.8, "beta": 95.12, "gamma": 106.34}, "sites": [["Mg", "2i", 0.1405, 0.2092, 0.1937], ["Mo", "2i", 0.2449, 0.3787, 0.7489], ["O", "2i", 0.1202, 0.1386, 0.8758], ["O", "2i", 0.1428, 0.2687, 0.4944], ["O", "2i", 0.1425, 0.6342, 0.8303], ["O", "2i", 0.4085, 0.0295, 0.2173], ["O", "2i", 0.4243, 0.5292, 0.2066], ["H", "2i", 0.3691, 0.8525, 0.1895], ["H", "2i", 0.424, 0.9057, 0.8126]], "relaxed_in": "r²SCAN", "starting_structure": "a measured one from the Crystallography Open Database"}, "ground_state": {"method": "r²SCAN", "program": "dft", "energy_above_hull_meV_per_atom": 0, "magnetic_order": "none"}, "notes_on_the_results": {"notes": ["The holes are so heavy that they may hop rather than move in bands, which the calculation assumes.", "The bands have a gap of 4.58 eV, against a gap of 4.58 eV without spin–orbit coupling.", "Within 0.3 eV of their top, the valence bands have maxima at Γ (one valley), at a point near k = (0.28, 0.22, −0.37) (2 valleys, 0.06 eV lower) and at the zone-boundary point k = (0, 0.5, −0.5) (one valley, 0.22 eV lower). Here k is in the reciprocal axes of the conventional cell. Valleys with a barrier of under 15 meV between them count as one.", "The highest power factor is sought among the dopings of 10¹⁷ to 10²¹ per cm³ that give the coefficient the carriers' own sign, and leave the Fermi level within 0.5 eV of the gap. At 300, 600 and 900 K it is still rising at one of those limits."]}, "run_times": {"this_property": ["r²SCAN+SOC single point with band energies, 2 runs (18 atoms, 48 k-points): 14 s (bands at 40 k-points) and 26 s (bands at 106 k-points) on 16 vCPUs (AMD EPYC).", "BoltzTraP2, band interpolation and Boltzmann transport (18 atoms, 16 bands, 106 irreducible k-points): 6 s on 4 vCPUs (AMD EPYC).", "BoltzTraP2, band interpolation and search for valleys (18 atoms, 16 bands, 106 irreducible k-points): 2 s on 4 vCPUs (AMD EPYC).", "Together these used 11 vCPU-minutes."]}}